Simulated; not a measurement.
{"formula": "AgCoO3", "space_group": "P-1", "property": "band gap", "method": {"name": "HSE06, without phonons or spin–orbit coupling, but for the values that name the coupling", "program": "dft", "known_error": "In our tests on eight compounds of Cr, Fe, Co or Ni without moments, HSE06's gap was always wider than the measured one, by 0.5 to 2.3 eV, about as much as it lay above plain r²SCAN's."}, "notes": ["If this gap lies between the filled and the empty d levels of Co, HSE06 may overstate it, since in pyrite it sets such levels over 1 eV farther apart than GW does (Zhang and Jiang, 2021, Front. Chem. 9, 747972).", "The change that spin–orbit coupling makes to the gap is from HSE06 made self-consistent with it.", "Coordinates of k are in the reciprocal axes of the conventional cell."], "values": {"band_gap_eV": 1.09, "gap_type": "direct", "valence_top_at": "zone-boundary point k = (0, 0.5, 0)", "conduction_bottom_at": "zone-boundary point k = (0, 0.5, 0)", "least_direct_gap_eV": 1.09, "band_gap_with_spin_orbit_eV": 1.09, "least_direct_gap_with_spin_orbit_eV": 1.09}, "structure": {"cell": {"a": 4.842, "b": 4.969, "c": 5.266, "alpha": 68.94, "beta": 86.63, "gamma": 64.01}, "sites": [["Ag", "2i", 0.1666, 0.2085, 0.4595], ["Co", "2i", 0.3363, 0.8182, 0.0187], ["O", "2i", 0.0322, 0.0249, 0.2218], ["O", "2i", 0.3109, 0.2289, 0.8086], ["O", "2i", 0.4295, 0.3837, 0.2167]], "relaxed_in": "r²SCAN+U (U = 2.3 eV on Co)", "starting_structure": "a calculated one from the Materials Project"}, "ground_state": {"method": "r²SCAN+U", "program": "dft", "energy_above_hull_meV_per_atom": 186, "band_gap_eV": 0.27, "magnetic_order": "none"}, "run_times": {"this_property": ["HSE06 single point with band energies, 4 runs (10 atoms): from 24 s (150 k-points, bands at 10 k-points) to 38 s (5×5×5 k-mesh, bands at 11 k-points) on 16 vCPUs (Intel Xeon), summing to 2.1 min.", "r²SCAN single point (10 atoms, 90 k-points): 13 s on 4 vCPUs (Intel Xeon).", "r²SCAN single point, 2 runs (10 atoms): 12 s (384 k-points) and 19 s (880 k-points) on 16 vCPUs (Intel Xeon).", "r²SCAN single point with band energies, 3 runs (10 atoms, 448 k-points): from 10 s (bands at 30 k-points) to 17 s (bands at 1,052 k-points) on 16 vCPUs (Intel Xeon), summing to 43 s.", "r²SCAN+SOC single point with band energies (10 atoms, 294 k-points, with a search for the band edges over many further k-points): 30 s on 16 vCPUs (Intel Xeon).", "HSE06+SOC single point with band energies (10 atoms, 5×5×5 k-mesh, bands at 3 k-points): 4.3 min on 16 vCPUs (Intel Xeon).", "Together these used 2.2 vCPU-hours.", "Of these, the runs added for a hybrid functional (methods run: HSE06) used 18 vCPU-minutes.", "Of these, the runs added for HSE06 with spin–orbit coupling (methods run: r²SCAN, HSE06, r²SCAN+SOC, HSE06+SOC) used 1.9 vCPU-hours.", "A calculation may also rest on runs that weren't added for it."]}}